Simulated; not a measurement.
{"formula": "La6Ag2Au", "space_group": "P-3m1", "property": "electric field gradients and quadrupole couplings", "method": {"name": "r²SCAN", "program": "dft", "known_error": "These runs use's own PAW data, which differ from the ground state's."}, "notes": ["The gradients are for atoms at rest. Vzz is the tensor's principal value of largest size. A coupling is the size of eQVzz/h, for the isotope's tabulated quadrupole moment Q (Stone, IAEA, INDC(NDS)-0833, 2021). A site's number counts its element's sites in the structure's order.", "Spin–orbit coupling is left out, which can move the gradients at and beside Au. In our tests it moved some heavy elements' by next to nothing, and Bi's in Bi₂Se₃ by over half.", "At La1, La2, La3 and Ag, a coarser mesh of k-points may change the gradient by up to a quarter, or by 0.04 × 10²¹ V/m² where it is small."], "structure": {"cell": {"a": 5.535, "c": 10.333}, "sites": [["La", "2c", 0, 0, 0.3111], ["La", "2d", "1/3", "2/3", 0.1042], ["La", "2d", "1/3", "2/3", 0.4928], ["Ag", "2d", "1/3", "2/3", 0.7916], ["Au", "1a", 0, 0, 0]], "relaxed_in": "r²SCAN", "starting_structure": "a calculated one from the Alexandria database"}, "values": {"sites": {"La1": {"Vzz_1e21_V_per_m2": -6.99, "asymmetry": 0.0, "isotope": "139La", "quadrupole_coupling_size_MHz": 34.8, "highest_NQR_line_MHz": 7.46}, "La2": {"Vzz_1e21_V_per_m2": 2.23, "asymmetry": 0.0, "isotope": "139La", "quadrupole_coupling_size_MHz": 11.1, "highest_NQR_line_MHz": 2.38}, "La3": {"Vzz_1e21_V_per_m2": -12.2, "asymmetry": 0.0, "isotope": "139La", "quadrupole_coupling_size_MHz": 61.0, "highest_NQR_line_MHz": 13.1}, "Ag": {"Vzz_1e21_V_per_m2": 3.13, "asymmetry": 0.0}, "Au": {"Vzz_1e21_V_per_m2": 12.8, "asymmetry": 0.0, "Vzz_axis": "along c (towards a neighbouring La)", "isotope": "197Au", "quadrupole_coupling_size_MHz": 169, "highest_NQR_line_MHz": 84.6}}}, "ground_state": {"method": "r²SCAN", "program": "dft", "energy_above_hull_meV_per_atom": null, "magnetic_order": "none"}, "notes_on_the_results": {"notes": ["By Löwdin's projections in the DFT code, Au's d orbitals hold 9.62 electrons, and dxy + dx²−y² − (dxz + dyz)/2 − dz² is +0.01, with z along the axis of Vzz. These counts move charge from anions to cations, so they compare only between sites with like neighbours, and to about 0.03 electron. A positive imbalance makes Vzz more positive, but uneven p orbitals, which aren't counted, often outweigh it.", "The gradient at Au is less sure than the known error says. Those of linear gold(I) were 11 to 38% too small, and those of square-planar gold(III) up to 1.9 mm/s off, most of all where the measured one is near zero.", "The remaining notes are on the crystal's structure and ground state.", "We don't give the energy above the hull, which is in doubt."]}, "run_times": {"this_property": ["r²SCAN single point with electric field gradients (9 atoms, 1,800 k-points): 2.1 min on 4 vCPUs (Intel Xeon).", "r²SCAN single point with electric field gradients on a coarser k-mesh as a check (9 atoms, 972 k-points): 3.2 min on 4 vCPUs (Intel Xeon).", "r²SCAN single point (9 atoms, 405 k-points): 35 s on 4 vCPUs (AMD EPYC).", "Together these used 24 vCPU-minutes."]}}